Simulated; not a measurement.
{"series": "Capture at the (0/-1) level of Ga_Si in silicon, alone and with a neighbouring defect", "what_changes": "the neighbour", "about": "These values are gathered from the members' own records, and the series may have further members that aren't given here. A pair of members is compared in the methods that have both. The methods disagree on it if two put it in opposite orders, each by more than any stated margin, and it's otherwise too close to tell if one is within that margin. Signs are counted likewise. A percentage is null where the mean size is within the margin. Agreement between methods doesn't show that they're right.", "quantities": [{"quantity": "the level above the valence band, in eV", "methods_and_checks": ["DFT, in supercells of 120 to 224 sites, with the screened hybrid HSE06, r²SCAN with 1/ε∞ of exact exchange (DD-r²SCAN), the middle-range hybrid HISS and plain r²SCAN. Each has its own band edges and its own curves, along the line between the two charges' minima. A small v is a vacancy. HSE06's levels passed their lab check, missing 55 measured ones, mostly in Si, Ge and GaN, by 0.13 eV on average (10% of the gap), while HISS's and r²SCAN's failed it. HSE06's differences within a host missed by 0.14 eV, nearly their own mean size, its only three in oxides were about 0.4 eV too shallow, and no gate oxide or silicon nitride was checked."], "members": [{"member": "Ga_Si–v_Si", "note": "Its own record has further notes.", "DD-r²SCAN": 0.61, "r²SCAN": 0.45}, {"member": "B_Si–Ga_Si", "note": "Its own record has further notes.", "DD-r²SCAN": 0.17}, {"member": "Al_Si–Ga_Si", "HSE06": 0.49, "DD-r²SCAN": 0.4, "HISS": 0.64, "r²SCAN": 0.24}, {"member": "Ga_Si–Ni_i", "DD-r²SCAN": 0.59, "HISS": 0.96, "r²SCAN": 0.37}, {"member": "Ga_Si–Zn_Si", "HSE06": 0.22, "DD-r²SCAN": 0.22, "HISS": 0.32}, {"member": "Ga_Si–Ga_Si", "HSE06": 0.55, "DD-r²SCAN": 0.45, "HISS": 0.71, "r²SCAN": 0.27}, {"member": "Ga_Si–In_Si", "note": "Its own record has further notes.", "HSE06": 0.66, "DD-r²SCAN": 0.58, "r²SCAN": 0.41}, {"member": "Ga_Si–Sn_Si", "note": "Its own record has further notes.", "HISS": 0.32}, {"member": "Ga_Si–Pt_Si", "note": "Its own record has further notes.", "DD-r²SCAN": 0.77, "HISS": 0.91, "r²SCAN": 0.61}, {"member": "Au_Si–Ga_Si", "note": "Its own record has further notes.", "HSE06": 0.66, "DD-r²SCAN": 0.67, "HISS": 0.83}]}, {"quantity": "the mean of the two charges' relaxation energies, in eV", "methods_and_checks": ["DFT, in supercells of 120 to 224 sites, with the screened hybrid HSE06, r²SCAN with 1/ε∞ of exact exchange (DD-r²SCAN), the middle-range hybrid HISS and plain r²SCAN. Each has its own band edges and its own curves, along the line between the two charges' minima. A small v is a vacancy. These missed their lab check: 20 in HSE06, mostly in GaN, were too large by 0.17 eV on average (53% of their mean), as an offset and not a factor, though changes within a host were good to 28%."], "members": [{"member": "Ga_Si–v_Si", "note": "Its own record has further notes."}, {"member": "B_Si–Ga_Si", "note": "Its own record has further notes. HSE06's and DD-r²SCAN's rest on an extended curve.", "HSE06": 0.31, "DD-r²SCAN": 0.25, "HISS": 0.4}, {"member": "Al_Si–Ga_Si", "HSE06": 0.27, "HISS": 0.35, "r²SCAN": 0.14}, {"member": "Ga_Si–Ni_i", "r²SCAN": 0.08}, {"member": "Ga_Si–Zn_Si", "HSE06": 0.07, "DD-r²SCAN": 0.05, "HISS": 0.14}, {"member": "Ga_Si–Ga_Si", "HSE06": 0.29, "DD-r²SCAN": 0.26}, {"member": "Ga_Si–In_Si", "note": "Its own record has further notes.", "HSE06": 0.22, "HISS": 0.27, "r²SCAN": 0.15}, {"member": "Ga_Si–Sn_Si", "note": "Its own record has further notes. HSE06's and DD-r²SCAN's rest on an extended curve.", "HISS": 0.17}, {"member": "Ga_Si–Pt_Si", "note": "Its own record has further notes.", "DD-r²SCAN": 0.17, "r²SCAN": 0.14}, {"member": "Au_Si–Ga_Si", "note": "Its own record has further notes.", "HSE06": 0.15, "DD-r²SCAN": 0.14, "HISS": 0.17}]}, {"quantity": "the classical barrier to capturing an electron, in eV, where the level is in the gap and the curves give one under 2.5"}, {"quantity": "the classical barrier to capturing a hole, in eV, where the level is in the gap and the curves give one under 2.5", "methods_and_checks": ["DFT, in supercells of 120 to 224 sites, with the screened hybrid HSE06, r²SCAN with 1/ε∞ of exact exchange (DD-r²SCAN), the middle-range hybrid HISS and plain r²SCAN. Each has its own band edges and its own curves, along the line between the two charges' minima. A small v is a vacancy. These missed their lab check: half of 16 in HSE06 were 0.12 to 2.3 eV where the measured activation energy is under 0.09, so a high one doesn't show that the real capture is slow."], "members": [{"member": "Ga_Si–v_Si", "note": "Its own record has further notes. HSE06's and DD-r²SCAN's rest on an extended curve."}, {"member": "B_Si–Ga_Si", "note": "Its own record has further notes. HSE06's, DD-r²SCAN's and HISS's rest on an extended curve.", "HSE06": 0.0, "DD-r²SCAN": 0.01, "HISS": 0.02}, {"member": "Al_Si–Ga_Si", "note": "HSE06's and DD-r²SCAN's rest on an extended curve."}, {"member": "Ga_Si–Ni_i", "note": "HSE06's is 0.8 to 1.2, by where the extension begins. HISS's and r²SCAN's rest on an extended curve."}, {"member": "Ga_Si–Zn_Si", "note": "HSE06's is 0.2 to 0.3, by where the extension begins. DD-r²SCAN's and HISS's rest on an extended curve."}, {"member": "Ga_Si–Ga_Si", "note": "HSE06's rests on an extended curve."}, {"member": "Ga_Si–In_Si", "note": "Its own record has further notes. HSE06's is 0.5 to over 2.5, by where the extension begins. In HSE06 the range of the hole's barrier includes an extension from a point at which two orbitals seem to mix, which tends to be too high."}, {"member": "Ga_Si–Sn_Si", "note": "Its own record has further notes. HSE06's and HISS's rest on an extended curve.", "HSE06": 0.03, "HISS": 0.07}, {"member": "Ga_Si–Pt_Si", "note": "Its own record has further notes. HSE06's is 0.6 to 1.1, by where the extension begins. r²SCAN's rests on an extended curve."}, {"member": "Au_Si–Ga_Si", "note": "Its own record has further notes. HSE06's, DD-r²SCAN's and HISS's rest on an extended curve."}]}]}